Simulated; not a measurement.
{"property": "capture of carriers at a defect's level", "host": "crystalline InGaZnO₄, with Ga and Zn ordered in rows", "formula": "InGaZnO4", "space_group": "P2/m", "defect": "Li on a site of Zn next to a vacancy of Zn", "symbol": "Li_Zn–v_Zn", "level": "(-1/-2)", "method": "Every value is calculated by DFT, and not measured, in a plane-wave PAW program. The cell has 168 sites, on r²SCAN's lattice. Each charge's start came from a search of many sites, shapes and spins in r²SCAN and HSE06, on an earlier build. HSE06 relaxed those starts. To find two states that a downhill path joins, one charge's structure is then given the other charge and relaxed. There is no spin–orbit coupling, dispersion term, vibrational entropy or narrowing of the gap by vibrations.", "no_result_in_HSE06": "When the lowest Li_Zn–v_Zn(-1) was given an electron, it relaxed to a state 2.51 eV above the lowest Li_Zn–v_Zn(-2). When the lowest Li_Zn–v_Zn(-2) was given a hole, it relaxed to a state 1.64 eV above the lowest Li_Zn–v_Zn(-1). No two localised states with their level in the gap were obtained. So it has no curves, which doesn't show that the real defect lacks this level.", "run_times": ["HSE06 relaxation and search for lower electronic states in the DFT code, 4 runs (167 atoms): 25 to 70 s each on one H100."]}